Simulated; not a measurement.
{"material": "amorphous SiO₂/largely crystalline HfO₂ with an oxide layer of 75% Ta and 25% P", "family": "dipole layers between amorphous silica and largely crystalline hafnia", "design": {"dopant": "Ta", "codopant": "P", "share": 25}, "added_cations_1e14_per_cm2": {"P": 1.81, "Ta": 5.44}, "method": "Learned potentials made this structure. NEP89 quenched the two films, and PET-MAD relaxed them, and then, with every mass set to 25 u, melted the middle of the stack at 5000 K, held it at 3200 K for 4.5 ps, cooled it to 1400 K in 9 ps and then to 100 K, and relaxed it. r²SCAN at 500 eV (PAW, Γ point, dipole correction) then relaxed it for up to 12 steps, towards 0.12 eV/Å. Atoms tagged 0 stayed where the potentials put them, and those tagged 2 moved as one body. The undoped stacks' and crystalline oxides' values were calculated beforehand in the DFT code, with the same PAW files. A threshold shift is the vacuum step of a blank, which is the same stack with a layer of HfO₂, less this stack's. In trials with P alone, no chain of bonds joined the silica to the hafnia in 3 of 16 cells. The shift of such a cell is that of two separate faces with the oxide between them, and not of a bonded gate stack.", "check_against_measurements": "This method missed its check: for six elements, differences between mean shifts were 0.32 V off, where 0.25 was allowed and predicting no change gives 0.44. That supports a large change's direction, and not its size. The other quantities are unchecked.", "limits": "There is no silicon channel, gate metal or fixed charge, and the layer was put at the interface by hand. The potentials have no explicit long-range electrostatics. PET-MAD's energies favour large dipoles more than r²SCAN's do, so it probably exaggerates differences between layers. The slab's free faces can set its gap. The melt's height is fixed by an assumed volume for each oxide, which the added thickness mostly repeats.", "note": "This is one small glass. Its step scatters from glass to glass by 0.6 to 1.2 V, depending on the layer, so only the mean of many is a prediction. A state's shares are as the DFT code divides it among the atoms, and another division would give other shares.", "zero_of_the_shifts": "The blank only adds HfO₂ to HfO₂, which should shift nothing, yet its vacuum step lies 0.26 ± 0.05 V from that of the stack with no layer, for an unknown cause. So the zero of these shifts is unsure by about that much, and those from the blank were mostly more negative than the measured ones. This layer's mean shift is negative from the blank and positive from the stack with no layer, so the calculation doesn't show which way it moves a threshold.", "threshold_shift_of_all_cells_V": {"mean": -0.209, "standard_error": 0.077, "cells": 125, "mean_from_the_stack_with_no_layer": 0.042}, "r2SCAN": {"vacuum_step_hafnia_less_silica_eV": -0.415, "slab_gap_eV": 3.981, "highest_filled_state_shares": {"Si": 0.0, "O": 0.95, "Hf": 0.04, "Ta": 0.0, "P": 0.0}, "lowest_empty_state_shares": {"Si": 0.0, "O": 0.35, "Hf": 0.08, "Ta": 0.56, "P": 0.01}, "threshold_shift_V": -1.125, "largest_force_left_eV_per_angstrom": 0.111, "dopants": {"P": {"effective_coordination_number": 3.96, "oxygen_bond_angstrom": 1.535, "share_of_its_oxygens_on_Si": 0.0, "share_of_its_oxygens_on_Hf": 0.5}, "Ta": {"effective_coordination_number": 4.85, "oxygen_bond_angstrom": 1.918, "share_of_its_oxygens_on_Si": 0.2, "share_of_its_oxygens_on_Hf": 0.44}}, "Si_O_Si_bridges": 45, "oxygens_on_one_Si": 6, "O_O_bonds": 0}, "structure_from_the_learned_potentials": {"cell_angstrom": [10.5, 10.5, 31.0], "elements": "Si O Si O O O O Si Si Si O Si Si O O O O O Si O O O Si Si O O Si O O Si Si O Si O O O O O Si O O Si O O O O O Si Si O O O O Si Si O O O O O O Si Si O O O O Si O Si O O O Hf Hf O Hf Hf O Hf Hf O O O O O O O O O Hf Hf Hf O O O O O O O Hf Hf Hf Hf O O O O Hf O O O Hf O O Hf O O O O O Hf O O O O O Hf O O O O Hf O Hf Hf Hf Hf O O O O O Hf Ta O O O O O Ta Ta P O O Ta O O O O O O Ta O O O P O O O O Ta", "tags": "1111100100001101100111010101011000010011100001010010110000011100101110112221112112112111112221111212111212121111121222121121221211121111121112211111111111111111111111111111", "positions_angstrom": [[6.374, 6.819, 10.088], [7.236, 7.76, 15.814], [1.548, 4.166, 11.02], [3.27, 1.329, 12.695], [7.334, 0.474, 10.334], [4.228, 0.771, 6.424], [3.615, 0.023, 8.778], [0.002, 6.55, 10.584], [8.544, 1.323, 6.54], [1.654, 8.799, 7.044], [7.317, 7.693, 6.521], [6.32, 3.353, 6.576], [6.221, 6.6, 12.887], [6.985, 2.979, 10.585], [10.498, 6.438, 8.965], [6.479, 5.874, 11.44], [6.916, 8.267, 10.664], [3.289, 8.769, 6.875], [4.272, 9.977, 7.393], [6.074, 5.611, 14.123], [3.802, 8.82, 21.468], [7.55, 7.537, 13.128], [1.027, 1.058, 6.255], [5.679, 2.907, 9.615], [3.034, 5.487, 8.441], [4.671, 1.838, 10.358], [7.544, 6.204, 7.163], [9.094, 7.133, 11.035], [8.376, 9.32, 8.404], [3.671, 0.829, 11.148], [7.363, 1.678, 11.466], [3.107, 3.1, 7.55], [0.102, 6.146, 7.385], [7.594, 2.522, 5.991], [7.888, 10.376, 6.124], [8.886, 1.68, 12.047], [9.104, 5.886, 6.856], [1.35, 9.315, 8.586], [1.664, 1.68, 13.05], [9.929, 0.148, 10.166], [0.231, 5.084, 11.216], [2.081, 4.222, 8.085], [1.308, 1.248, 7.86], [0.946, 4.78, 7.078], [2.177, 1.953, 5.477], [1.458, 3.043, 12.167], [8.712, 1.345, 8.184], [4.278, 9.019, 12.86], [7.343, 9.203, 7.124], [6.665, 4.953, 6.583], [6.376, 1.415, 12.691], [1.139, 9.95, 5.997], [4.227, 9.825, 11.436], [3.902, 5.5, 9.8], [8.544, 0.18, 9.308], [5.803, 9.532, 7.516], [6.145, 2.661, 8.054], [0.892, 7.412, 6.735], [7.179, 6.339, 8.742], [3.91, 1.151, 15.491], [1.483, 3.624, 9.485], [9.776, 0.34, 11.782], [2.012, 0.276, 8.972], [4.918, 3.121, 5.739], [2.759, 8.795, 13.441], [10.025, 1.533, 5.895], [2.166, 0.852, 10.464], [8.142, 8.198, 11.762], [4.991, 4.337, 9.657], [3.613, 2.255, 6.25], [4.758, 6.88, 9.816], [8.898, 9.538, 12.223], [2.072, 9.704, 23.674], [9.078, 8.033, 24.805], [0.338, 5.596, 23.196], [0.356, 6.521, 21.388], [9.128, 2.671, 22.543], [0.452, 1.452, 16.407], [9.087, 4.606, 23.702], [3.388, 6.157, 18.014], [5.35, 7.629, 20.904], [7.328, 6.788, 24.932], [1.81, 10.02, 16.44], [7.237, 1.101, 22.374], [5.576, 1.64, 24.379], [9.248, 6.024, 19.427], [8.606, 9.564, 20.717], [4.905, 7.405, 18.876], [0.241, 0.223, 18.424], [5.873, 2.233, 20.5], [3.819, 0.305, 24.212], [7.32, 0.304, 24.223], [5.575, 8.041, 24.798], [1.055, 7.484, 11.452], [3.838, 3.669, 22.182], [10.02, 5.708, 15.243], [3.912, 1.124, 22.348], [3.83, 9.227, 25.515], [1.758, 9.953, 21.03], [9.078, 1.636, 24.395], [3.675, 0.119, 20.553], [1.23, 5.04, 16.075], [1.152, 8.699, 17.982], [3.838, 5.599, 23.195], [2.279, 2.071, 20.497], [2.077, 1.64, 24.377], [7.238, 6.672, 21.282], [2.067, 7.134, 22.998], [5.936, 3.194, 18.685], [3.823, 6.314, 21.238], [9.036, 1.714, 20.58], [9.932, 8.14, 17.021], [2.073, 2.705, 22.567], [5.588, 4.613, 23.692], [8.389, 5.762, 17.046], [0.317, 0.302, 24.222], [5.569, 7.133, 22.992], [3.828, 6.786, 24.935], [4.753, 9.361, 16.816], [0.324, 9.222, 25.523], [1.836, 4.716, 18.158], [7.258, 0.621, 20.411], [7.318, 9.225, 25.523], [2.95, 9.866, 18.753], [2.087, 4.61, 23.693], [0.328, 6.782, 24.941], [7.372, 3.704, 22.178], [7.343, 5.597, 23.194], [0.341, 3.692, 22.123], [7.25, 9.757, 17.535], [7.304, 1.565, 18.236], [5.577, 9.705, 23.663], [2.734, 3.063, 18.853], [0.175, 8.527, 19.862], [10.429, 0.137, 20.377], [9.11, 7.476, 20.878], [5.602, 2.747, 22.603], [2.074, 8.036, 24.803], [7.126, 4.797, 18.987], [7.373, 7.354, 18.632], [0.294, 1.136, 22.37], [9.081, 7.129, 22.997], [9.072, 9.7, 23.677], [1.978, 7.871, 21.073], [5.995, 8.02, 17.255], [0.671, 0.458, 12.54], [6.646, 1.046, 15.795], [2.142, 1.866, 17.417], [1.799, 6.016, 14.058], [5.135, 9.908, 13.886], [5.074, 4.613, 15.425], [3.434, 0.295, 17.122], [7.576, 0.633, 16.998], [4.903, 7.537, 12.745], [5.033, 3.147, 14.231], [9.1, 7.239, 15.686], [0.21, 3.363, 16.481], [1.903, 6.947, 16.784], [5.698, 9.818, 20.314], [1.289, 1.782, 14.588], [5.011, 6.459, 16.578], [4.304, 4.371, 18.858], [1.315, 7.588, 13.35], [2.903, 5.125, 11.052], [6.009, 3.705, 16.7], [4.361, 1.654, 18.411], [8.04, 5.937, 18.506], [8.967, 0.809, 16.428], [10.253, 8.102, 14.249], [3.276, 4.616, 15.964], [2.292, 7.37, 19.178], [5.395, 1.253, 14.36]]}, "structure_after_r2SCAN": {"cell_angstrom": [10.5, 10.5, 31.0], "elements": "Si O Si O O O O Si Si Si O Si Si O O O O O Si O O O Si Si O O Si O O Si Si O Si O O O O O Si O O Si O O O O O Si Si O O O O Si Si O O O O O O Si Si O O O O Si O Si O O O Hf Hf O Hf Hf O Hf Hf O O O O O O O O O Hf Hf Hf O O O O O O O Hf Hf Hf Hf O O O O Hf O O O Hf O O Hf O O O O O Hf O O O O O Hf O O O O Hf O Hf Hf Hf Hf O O O O O Hf Ta O O O O O Ta Ta P O O Ta O O O O O O Ta O O O P O O O O Ta", "tags": "1111100100001101100111010101011000010011100001010010110000011100101110112221112112112111112221111212111212121111121222121121221211121111121112211111111111111111111111111111", "positions_angstrom": [[6.383, 6.861, 10.077], [7.312, 7.95, 15.743], [1.566, 4.217, 11.017], [3.289, 1.402, 12.662], [7.345, 0.515, 10.331], [4.228, 0.771, 6.424], [3.615, 0.023, 8.778], [0.052, 6.615, 10.576], [8.544, 1.323, 6.54], [1.654, 8.799, 7.044], [7.317, 7.693, 6.521], [6.32, 3.353, 6.576], [6.269, 6.701, 12.865], [7.023, 3.034, 10.54], [10.498, 6.438, 8.965], [6.494, 5.935, 11.433], [6.949, 8.308, 10.632], [3.289, 8.769, 6.875], [4.272, 9.977, 7.393], [6.134, 5.725, 14.103], [3.932, 9.195, 21.396], [7.616, 7.602, 13.096], [1.027, 1.058, 6.255], [5.697, 2.954, 9.606], [3.034, 5.487, 8.441], [4.672, 1.904, 10.333], [7.544, 6.204, 7.163], [9.151, 7.216, 11.017], [8.376, 9.32, 8.404], [3.684, 0.89, 11.125], [7.416, 1.75, 11.433], [3.107, 3.1, 7.55], [0.102, 6.146, 7.385], [7.594, 2.522, 5.991], [7.888, 10.376, 6.124], [8.954, 1.756, 11.965], [9.104, 5.886, 6.856], [1.35, 9.315, 8.586], [1.685, 1.735, 13.031], [9.947, 0.142, 10.138], [0.272, 5.159, 11.232], [2.081, 4.222, 8.085], [1.308, 1.248, 7.86], [0.946, 4.78, 7.078], [2.177, 1.953, 5.477], [1.464, 3.092, 12.151], [8.712, 1.345, 8.184], [4.348, 9.143, 12.852], [7.343, 9.203, 7.124], [6.665, 4.953, 6.583], [6.449, 1.543, 12.674], [1.139, 9.95, 5.997], [4.278, 9.906, 11.405], [3.922, 5.532, 9.785], [8.544, 0.18, 9.308], [5.803, 9.532, 7.516], [6.145, 2.661, 8.054], [0.892, 7.412, 6.735], [7.179, 6.339, 8.742], [3.93, 1.296, 15.416], [1.48, 3.651, 9.489], [9.814, 0.391, 11.751], [2.012, 0.276, 8.972], [4.918, 3.121, 5.739], [2.828, 8.926, 13.412], [10.025, 1.533, 5.895], [2.178, 0.886, 10.445], [8.182, 8.268, 11.727], [5.036, 4.396, 9.623], [3.613, 2.255, 6.25], [4.766, 6.921, 9.798], [8.898, 9.623, 12.203], [2.201, 10.11, 23.611], [9.207, 8.439, 24.741], [0.468, 6.002, 23.133], [0.487, 6.905, 21.32], [9.257, 3.069, 22.475], [0.501, 1.66, 16.413], [9.217, 5.013, 23.638], [3.464, 6.416, 17.978], [5.483, 8.014, 20.838], [7.458, 7.194, 24.869], [1.882, 10.244, 16.432], [7.377, 1.497, 22.317], [5.705, 2.047, 24.315], [9.35, 6.339, 19.401], [8.751, 9.929, 20.668], [4.989, 7.698, 18.81], [0.318, 0.588, 18.357], [5.992, 2.572, 20.458], [3.948, 0.711, 24.148], [7.449, 0.711, 24.16], [5.705, 8.447, 24.734], [1.128, 7.569, 11.379], [3.964, 4.058, 22.125], [10.082, 5.918, 15.166], [4.027, 1.505, 22.267], [3.96, 9.633, 25.451], [1.883, 10.33, 20.994], [9.208, 2.043, 24.331], [3.798, 0.494, 20.482], [1.282, 5.26, 16.038], [1.238, 8.916, 17.91], [3.968, 6.006, 23.131], [2.332, 2.427, 20.435], [2.207, 2.047, 24.313], [7.371, 7.057, 21.217], [2.196, 7.54, 22.934], [6.026, 3.483, 18.651], [3.956, 6.698, 21.176], [9.162, 2.083, 20.51], [10.013, 8.382, 16.947], [2.194, 3.104, 22.514], [5.718, 5.019, 23.628], [8.543, 6.002, 17.026], [0.447, 0.709, 24.158], [5.698, 7.539, 22.929], [3.957, 7.192, 24.872], [4.82, 9.592, 16.772], [0.453, 9.629, 25.46], [1.886, 4.99, 18.104], [7.402, 0.965, 20.375], [7.447, 9.632, 25.46], [3.02, 10.098, 18.732], [2.217, 5.017, 23.63], [0.458, 7.188, 24.878], [7.498, 4.101, 22.117], [7.473, 6.003, 23.131], [0.467, 4.095, 22.063], [7.32, 9.972, 17.455], [7.359, 1.797, 18.186], [5.706, 10.112, 23.599], [2.782, 3.336, 18.762], [0.311, 8.898, 19.792], [10.576, 0.521, 20.315], [9.244, 7.846, 20.818], [5.73, 3.147, 22.548], [2.204, 8.442, 24.74], [7.244, 5.056, 18.936], [7.448, 7.605, 18.555], [0.416, 1.538, 22.307], [9.21, 7.536, 22.933], [9.201, 10.106, 23.614], [2.123, 8.242, 21.007], [6.057, 8.242, 17.184], [0.709, 0.5, 12.508], [6.668, 1.268, 15.773], [2.253, 2.122, 17.323], [1.859, 6.158, 13.996], [5.208, 10.047, 13.857], [5.103, 4.772, 15.394], [3.509, 0.532, 17.119], [7.624, 0.862, 16.95], [4.972, 7.66, 12.73], [5.059, 3.296, 14.198], [9.174, 7.451, 15.624], [0.291, 3.575, 16.431], [2.005, 7.191, 16.72], [5.845, 10.15, 20.259], [1.303, 1.855, 14.557], [5.077, 6.653, 16.528], [4.371, 4.62, 18.784], [1.384, 7.726, 13.284], [2.942, 5.143, 11.042], [6.067, 3.885, 16.654], [4.418, 1.865, 18.449], [8.153, 6.211, 18.474], [9.003, 1.058, 16.364], [10.343, 8.288, 14.175], [3.308, 4.779, 15.909], [2.372, 7.619, 19.127], [5.432, 1.411, 14.329]]}, "run_times": ["melt and quench of 2 cells with the learned potential PET-MAD, 64 runs (172 atoms): 3,131 to 8,071 s each on 4 vCPUs (AMD EPYC).", "r²SCAN relaxation, 128 runs (172 atoms): 114 to 1,486 s each on 16 vCPUs (AMD EPYC, Intel Xeon).", "HSE06 single point, 4 runs (172 atoms): 612 to 1,026 s each on 16 vCPUs (AMD EPYC, Intel Xeon)."]}